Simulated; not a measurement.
{"formula": "SrIrGa6", "space_group": "P4/mmm", "property": "electron–phonon coupling and superconductivity", "method": {"name": "Harmonic phonons and their coupling to the electrons by linear response in r²SCAN, without spin–orbit coupling, and then the isotropic Eliashberg equations, with an assumed μ* of 0.13, the conventional value (arXiv:cond-mat/9604124), which we take at the phonons' root mean square energy", "program": "dft", "known_error": "In our tests on 39 superconductors it gave 0.3 to 5.5 times the measured transition temperature, and typically 1.3 times, on 20 its λ was typically 1.5 times the value inferred from experiment, and a few metals that hardly superconduct, or don't, got transitions of up to 12 K."}, "notes": ["The mesh of phonons stands for a supercell 12 Å wide. The electrons' smearing of 0.4 eV, with which the phonons were calculated, can hide a weak charge-density wave. For the sums over the Fermi surface, the phonons and their coupling were interpolated onto a much denser mesh.", "Spin–orbit coupling is left out, which may matter with Ir.", "Our own script gets the gap at 0 K, which is Δ and not 2Δ, from the isotropic transition by Mitrović's fit, the coherence length from that gap, and the penetration depth from λ and the plasma energy, as means over directions for a crystal without defects."], "values": {"electron_phonon_coupling_lambda": 0.53, "lambda_by_the_element_that_moves": {"Sr": 0.06, "Ir": 0.11, "Ga": 0.37}, "three_lowest_branches_share_of_lambda_percent": 31, "most_strongly_coupled_share_of_the_zone_that_gives_half_of_lambda_percent": 44, "superconducting_temperature_K": 1.1, "superconducting_temperature_at_other_mu_star_K": {"0.10": 1.8, "0.16": 0.61}, "superconducting_temperature_anisotropic_K": 1.1, "superconducting_temperature_by_mcmillans_formula_K": 1.3, "superconducting_temperature_by_allen_and_dynes_formula_K": 1.3, "superconducting_gap_meV": 0.17, "gap_spread_percent": 30, "london_penetration_depth_nm": 47, "coherence_length_nm": 650, "sommerfeld_coefficient_with_phonon_enhancement_mJ_per_K2_per_mol_of_formula_units": 9.1, "states_of_both_spins_at_fermi_level_per_eV_per_atom": 0.32, "plasma_energy_eV": 5.2, "root_mean_square_fermi_speed_1e6_m_per_s": 0.8, "coupling_weighted_logarithmic_mean_phonon_energy_meV": 12, "coupling_weighted_root_mean_square_phonon_energy_meV": 15, "lambda_times_mean_square_phonon_energy_meV2": 120, "phonon_energy_below_which_half_of_lambda_lies_meV": 13, "highest_phonon_energy_meV": 30}, "structure": {"cell": {"a": 4.311, "c": 8.286}, "sites": [["Sr", "1a", 0, 0, 0], ["Ir", "1b", 0, 0, 0.5], ["Ga", "2h", 0.5, 0.5, 0.1493], ["Ga", "4i", 0, 0.5, 0.3345]], "relaxed_in": "r²SCAN", "starting_structure": "a calculated one from the Alexandria database"}, "ground_state": {"method": "r²SCAN", "program": "dft", "energy_above_hull_meV_per_atom": 16, "magnetic_order": "none"}, "notes_on_the_results": {"notes": ["The anisotropic transition temperature is from equations that let the gap vary over the Fermi surface, and follow the density of states away from the Fermi level. At a quarter of that temperature, the middle 90% of the states at the Fermi level have gaps of 0.14 to 0.19 meV, a spread of 30% of their mean.", "With an eighth of the points on the mesh for the Fermi surface, λ comes out within 1%, and the transition within 0.1 K. The full mesh's density of states is within 3% of the converged one. The phonons' own mesh wasn't refined. At q = (0, 0, 0.5), q = (0.5, 0, 0.5) and q = (0.5, 0.5, 0.5) in the reciprocal axes of the cell that is given, where a distortion would double the primitive cell, the phonons are merely interpolated, so an instability there could be missed."]}, "run_times": {"this_property": ["r²SCAN single point, 2 runs (8 atoms): 10 s (64 k-points) and 25 s (576 k-points) on 4 vCPUs (Intel Xeon).", "r²SCAN relaxation (8 atoms, 294 k-points, 4 steps): 17 s on 4 vCPUs (Intel Xeon).", "r²SCAN DFPT electron–phonon coupling with its ground state, Boltzmann resistivity and Eliashberg equations (8 atoms, 216 k-points, 8-point q-mesh, 4,096-point fine k- and q-mesh): 47 min on 60 vCPUs (Intel Xeon).", "Together these used 47 vCPU-hours."]}}